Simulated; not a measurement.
{"formula": "AlTaO4", "space_group": "Pnc2", "property": "elastic stiffness", "method": {"name": "r²SCAN, from the stresses under strains of about 1% with the atoms relaxed, at 0 K", "program": "dft", "known_error": "In our tests of r²SCAN on semiconductors and insulators without moments, the bulk modulus was typically 6% from the measured one (167 crystals), and the shear modulus 4%, mostly too high (57)."}, "notes": ["The constants are the independent ones, in Voigt's notation, with x along a and y in the plane of a and b.", "The first three moduli are a polycrystal's, as Hill's means of Reuss's and Voigt's bounds, and they give the sound speeds and the Debye temperature. The hydrostatic bulk modulus is a single crystal's, in the limit of zero pressure. The minimum conductivity is Cahill's estimate of what vibrations alone would carry in the same solid fully disordered, at high temperature, and isn't the crystal's.", "An elastically stable crystal can still have unstable vibrations.", "The values leave out spin–orbit coupling.", "The remaining notes are on the crystal's structure and ground state.", "In a wide-gap oxide of Ti, V, Nb, Ta, Mo or W, the gap in r²SCAN is typically 0 to 15% below the measured edge of absorption, by our tests."], "values": {"bulk_modulus_GPa": 224, "shear_modulus_GPa": 100.0, "young_modulus_GPa": 261, "poisson_ratio": 0.31, "elastically_stable": true, "elastic_constants_GPa": {"C11": 414, "C12": 170, "C13": 105, "C22": 391, "C23": 180, "C33": 324, "C44": 86.5, "C55": 78.7, "C66": 123}, "density_g_per_cm3": 7.45, "hydrostatic_bulk_modulus_GPa": 221, "bulk_modulus_bounds_GPa": [221, 226], "shear_modulus_bounds_GPa": [97.2, 103], "universal_anisotropy_index": 0.3, "bulk_over_shear_modulus": 2.24, "young_moduli_along_x_y_z_GPa": [338, 258, 239], "linear_compressibilities_along_x_y_z_per_TPa": [1.5, 0.95, 2.07], "longitudinal_sound_speed_km_per_s": 6.92, "transverse_sound_speed_km_per_s": 3.66, "mean_sound_speed_km_per_s": 4.09, "debye_temperature_K": 564, "minimum_lattice_thermal_conductivity_W_per_m_K": 1.7}, "measured": ["Measured on AlTaO4 (alumotantite, Pbcn): density 7.47 g/cm³."], "structure": {"cell": {"a": 4.836, "b": 4.583, "c": 5.467}, "sites": [["Al", "2a", 0, 0, 0], ["Ta", "2b", 0.5, 0, 0.3481], ["O", "4c", 0.1715, 0.2343, 0.271], ["O", "4c", 0.3202, 0.7166, 0.5442]], "relaxed_in": "r²SCAN", "starting_structure": "a calculated one from the Alexandria database"}, "ground_state": {"method": "r²SCAN", "program": "dft", "energy_above_hull_meV_per_atom": 40, "magnetic_order": "none"}, "notes_on_the_results": {"notes": ["The remaining notes are on the crystal's structure and ground state.", "The crystal lies 40 meV per atom above another structure of this formula, a measured one (COD 9004254) in space group Pbcn."]}, "run_times": {"this_property": ["r²SCAN relaxation in a fixed cell for the elastic constants, 6 runs (12 atoms, 150 k-points): from 11 s (5 steps) to 18 s (6 steps) on 16 vCPUs (AMD EPYC), summing to 90 s.", "r²SCAN relaxation in a fixed cell for the elastic constants (12 atoms, 150 k-points, 1 step): 14 s on 4 vCPUs (AMD EPYC).", "Together these used 25 vCPU-minutes."]}}